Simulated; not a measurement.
{"formula": "RbLiCd2Cl6", "space_group": "C2/c", "property": "electric field gradients and quadrupole couplings", "method": {"name": "r²SCAN+rVV10", "program": "dft", "known_error": "In our tests on 74 crystals, 83 quadrupole couplings of various elements lay typically 10% from the measured ones, and within 25% four times in five, though small ones can be far off."}, "notes": ["The gradients are for atoms at rest. Vzz is the tensor's principal value of largest size. A coupling is the size of eQVzz/h, for the isotope's tabulated quadrupole moment Q (Stone, IAEA, INDC(NDS)-0833, 2021). A site's number counts its element's sites in the structure's order.", "The remaining notes are on the crystal's structure and ground state.", "The gap of a halide in r²SCAN+rVV10 is typically 25 to 35% too narrow, by our tests."], "caution": "Some of these results are doubtful; see the notes after them.", "values": {"sites": {"Rb": {"Vzz_1e21_V_per_m2": -3.72, "asymmetry": 0.83, "isotope": "87Rb", "quadrupole_coupling_size_MHz": 12.0, "highest_NQR_line_MHz": 6.66}, "Li": {"Vzz_1e21_V_per_m2": -0.048, "asymmetry": 0.61, "isotope": "7Li", "quadrupole_coupling_size_MHz": 0.046, "highest_NQR_line_MHz": 0.024}, "Cd": {"Vzz_1e21_V_per_m2": -6.1, "asymmetry": 0.98}, "Cl1": {"Vzz_1e21_V_per_m2": 12.2, "asymmetry": 0.14, "Vzz_axis": "towards a neighbouring Cd", "isotope": "35Cl", "quadrupole_coupling_size_MHz": 24.1, "highest_NQR_line_MHz": 12.1}, "Cl2": {"Vzz_1e21_V_per_m2": 10.6, "asymmetry": 0.08, "Vzz_axis": "towards a neighbouring Cd", "isotope": "35Cl", "quadrupole_coupling_size_MHz": 21.0, "highest_NQR_line_MHz": 10.5}, "Cl3": {"Vzz_1e21_V_per_m2": -10.3, "asymmetry": 0.92, "Vzz_axis": "at 90° to its shortest bond (to Cd)", "isotope": "35Cl", "quadrupole_coupling_size_MHz": 20.4, "highest_NQR_line_MHz": 11.6}}}, "structure": {"cell": {"a": 13.571, "b": 11.993, "c": 7.719, "beta": 111.12}, "sites": [["Rb", "4e", 0, 0.1665, 0.25], ["Li", "4e", 0, 0.8289, 0.25], ["Cd", "8f", 0.1918, 0.4313, 0.1779], ["Cl", "8f", 0.1215, 0.2617, 0.0013], ["Cl", "8f", 0.1164, 0.0544, 0.659], ["Cl", "8f", 0.1292, 0.411, 0.4513]], "relaxed_in": "r²SCAN+rVV10", "starting_structure": "a calculated one from the Alexandria database"}, "ground_state": {"method": "r²SCAN+rVV10", "program": "dft", "energy_above_hull_meV_per_atom": 107, "magnetic_order": "none"}, "notes_on_the_results": {"notes": ["By Löwdin's projections, Cl1's p orbital along the axis of Vzz holds 1.82 electrons, and the two across it 1.97 each on average; Cl2's p orbital along the axis of Vzz holds 1.82 electrons, and the two across it 1.96 each on average; Cl3's p orbital along the axis of Vzz holds 1.98 electrons, and the two across it 1.85 each on average. These counts move charge from anions to cations, so they compare only between sites with like neighbours, and to about 0.03 electron. In our tests an imbalance of under 0.2 electron followed the gradient poorly.", "Where the asymmetry is near 1, Vzz's sign and axis say little.", "The remaining notes are on the crystal's structure and ground state.", "The crystal's relaxation moved far from the starting structure."]}, "run_times": {"this_property": ["r²SCAN+rVV10 single point with electric field gradients (20 atoms, 75 k-points): 19 s on 16 vCPUs (Intel Xeon).", "r²SCAN+rVV10 single point (20 atoms, 75 k-points): 26 s on 16 vCPUs (Intel Xeon).", "Together these used 12 vCPU-minutes."]}}